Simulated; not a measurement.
{"formula": "Ca2Pt8Si", "space_group": "Amm2", "property": "Bader charges", "method": {"name": "r²SCAN, with Bader's analysis of the density", "program": "our DFT code", "known_error": "In our tests on over 100 crystals, our DFT code's and VASP's mean charges of an element differed by 0.01 e in the median, and by about 0.3 e at most, in perchlorates, where our DFT code's match a calculation with all the electrons."}, "notes": ["Sites are numbered by element in the order of the structure's list, and are given only where an element's atoms differ by 0.05 e or more.", "A Bader charge is not an oxidation state: in a salt it's usually smaller, and in an alloy it also counts how the atoms share the space.", "Our own script averages the atoms' charges, and gives any maximum of the density on a bond between two like atoms of a non-metal or metalloid to those atoms.", "Electrons between the atoms, as in an electride, count as an atom's unless the density has a maximum there.", "The values leave out spin–orbit coupling."], "structure": {"cell": {"a": 4.231, "b": 17.446, "c": 5.41}, "sites": [["Ca", "4d", 0, 0.1209, 0], ["Pt", "2a", 0, 0, 0.4911], ["Pt", "2b", 0.5, 0, 0.8518], ["Pt", "4d", 0, 0.2008, 0.503], ["Pt", "4e", 0.5, 0.1106, 0.4983], ["Pt", "4e", 0.5, 0.2495, 0.2523], ["Si", "2b", 0.5, 0, 0.2635]], "relaxed_in": "r²SCAN", "starting_structure": "a calculated one, made by putting other elements into a structure from the Materials Project or the Crystallography Open Database and relaxing it with the learned potential PET-OMat"}, "values": {"mean_charges_e": {"Ca": 1.5, "Pt": -0.6, "Si": 1.83}, "charges_of_unlike_sites_e": {"Pt1": -0.7, "Pt2": -1.33, "Pt3": -0.38, "Pt4": -0.69, "Pt5": -0.33}, "mean_basin_volumes_Å3": {"Ca": 13.0, "Pt": 20.7, "Si": 8.3}}, "ground_state": {"method": "r²SCAN", "program": "our DFT code", "energy_above_hull_meV_per_atom": 32, "magnetic_order": "none"}, "repeats": [{"of": "Bader's analysis", "report": ["The program critic2 divided VASP's r²SCAN density of our DFT code's structure among the atoms by Bader's method.", "Bader charges, in e, as each element's mean: Ca +1.49, Pt −0.59 and Si +1.75.", "Where an element's atoms differ, their charges by site are: Pt1 −0.71, Pt2 −1.28, Pt3 −0.38, Pt4 −0.67 and Pt5 −0.32."]}], "run_times": {"this_property": ["Our DFT code, r²SCAN single point with Bader charges (11 atoms, 432 k-points): 89 s on 4 vCPUs (AMD EPYC)."]}}